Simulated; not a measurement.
{"formula": "CH5ClNO3PZn", "space_group": "P2_1/c", "property": "electronic permittivity and Born charges", "method": {"name": "HSE06 perturbation theory, with the ions held, on the structure from r²SCAN+rVV10", "program": "dft", "known_error": "In our tests of HSE06 on 19 crystals without moments, the electronic permittivity was typically 2% from the measured one, and at worst 35% too low, but no tested crystal was molecular or hydrogen-bonded."}, "notes": ["The indices and the reflectance, at normal incidence, hold well below the gap and above the vibrations, and the polarisability is by Clausius and Mossotti's relation. A single permittivity is a mean over directions, and the single index and the reflectance follow from the mean electronic permittivity. The principal indices are listed lowest first, and the birefringence is their spread.", "Tensors have x along a and y in the plane of a and b, and a Born tensor is that of the atom at its site's listed position, with a row for each direction of the field. An element's sites are numbered in the structure's order.", "The structure's stability wasn't tested in HSE06.", "The remaining notes are on the crystal's structure and ground state.", "The gap in r²SCAN+rVV10 is typically 20 to 30% too narrow, by our tests."], "values": {"electronic_permittivity": 2.6, "refractive_index": 1.61, "principal_refractive_indices": [1.604, 1.609, 1.62], "birefringence": 0.016, "reflectance_below_the_gap": 0.055, "electronic_polarisability_Å3_per_formula_unit": 11.6, "electronic_permittivity_tensor": [[2.59, 0, -0.02], [0, 2.59, 0], [-0.02, 0, 2.61]], "born_charges_e": [{"site": "N", "mean": -0.64, "tensor": [[-0.74, -0.04, 0.03], [-0.04, -0.68, -0.09], [0.01, -0.12, -0.51]]}, {"site": "H1", "mean": 0.1, "tensor": [[0.11, 0.03, 0.03], [-0.04, 0.15, 0.06], [0.09, 0.03, 0.05]]}, {"site": "H2", "mean": 0.43, "tensor": [[0.44, 0, 0.16], [0.03, 0.36, 0.01], [0.21, 0.01, 0.5]]}, {"site": "H3", "mean": 0.1, "tensor": [[0.04, 0.06, 0.06], [0.09, 0.18, -0.01], [-0.03, 0.06, 0.07]]}, {"site": "H4", "mean": 0.49, "tensor": [[0.37, -0.23, -0.07], [-0.2, 0.81, 0.05], [-0.07, 0.07, 0.28]]}, {"site": "H5", "mean": 0.56, "tensor": [[0.85, 0.4, 0.19], [0.33, 0.51, 0.09], [0.18, 0.14, 0.32]]}, {"site": "Zn", "mean": 2.11, "tensor": [[2.02, 0.07, 0], [-0.18, 2.09, 0.07], [-0.05, -0.09, 2.23]]}, {"site": "C", "mean": -0.1, "tensor": [[-0.04, 0.12, -0.23], [0.09, -0.32, -0.09], [-0.21, -0.18, 0.05]]}, {"site": "P", "mean": 3.04, "tensor": [[3.33, -0.45, 0.27], [0.07, 2.49, 0.34], [0.23, 0.02, 3.29]]}, {"site": "O1", "mean": -1.64, "tensor": [[-2.02, 0.16, 0.74], [0.12, -1.15, -0.17], [0.75, -0.1, -1.74]]}, {"site": "O2", "mean": -1.62, "tensor": [[-1.87, -0.31, -0.67], [-0.19, -1.36, -0.21], [-0.62, -0.36, -1.62]]}, {"site": "O3", "mean": -1.77, "tensor": [[-1.63, -0.29, -0.57], [-0.36, -1.88, -0.66], [-0.51, -0.53, -1.81]]}, {"site": "Cl", "mean": -1.05, "tensor": [[-0.85, 0.11, 0.05], [0.11, -1.21, -0.28], [0.03, -0.21, -1.1]]}]}, "structure": {"cell": {"a": 4.686, "b": 15.547, "c": 8.074, "beta": 107.23}, "sites": [["N", "4e", 0.2089, 0.1039, 0.1727], ["H", "4e", 0.0816, 0.527, 0.2366], ["H", "4e", 0.0421, 0.1326, 0.0767], ["H", "4e", 0.2762, 0.0408, 0.4115], ["H", "4e", 0.2856, 0.0518, 0.1195], ["H", "4e", 0.3854, 0.1471, 0.2116], ["Zn", "4e", 0.4166, 0.6807, 0.8296], ["C", "4e", 0.0955, 0.0738, 0.3163], ["P", "4e", 0.0487, 0.6629, 0.0864], ["O", "4e", 0.2078, 0.6202, 0.9689], ["O", "4e", 0.2097, 0.2212, 0.5068], ["O", "4e", 0.2688, 0.7077, 0.241], ["Cl", "4e", 0.4469, 0.5869, 0.625]], "relaxed_in": "r²SCAN+rVV10", "starting_structure": "a measured one from the Crystallography Open Database"}, "ground_state": {"method": "r²SCAN+rVV10", "program": "dft", "energy_above_hull_meV_per_atom": 61, "magnetic_order": "none"}, "notes_on_the_results": {"notes": ["Light that passes straight through the layers has indices of 1.604 and 1.620, which differ by 0.016."]}, "run_times": {"this_property": ["HSE06 single point (52 atoms, 6 k-points): 48 s on 16 vCPUs (Intel Xeon).", "HSE06 DFPT permittivity and Born charges with their ground state (52 atoms, 6 k-points, further k-points of its own for the field's response): 2.5 min on 16 vCPUs (Intel Xeon).", "Together these used 53 vCPU-minutes."]}}